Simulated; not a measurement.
{"formula": "YPt2B", "space_group": "P6_222", "property": "phonon-limited electrical resistivity", "method": {"name": "Harmonic phonons and their coupling to the electrons by linear response in r²SCAN, without spin–orbit coupling, and then the Boltzmann equation, whose result our own script scales to the converged plasma energy", "program": "dft", "known_error": "In our tests it gave 0.35 to 1.6 times the measured resistivities of 37 compounds, and typically 0.85 times."}, "notes": ["The mesh of phonons stands for a supercell 16 Å wide. The electrons' smearing of 0.4 eV, with which the phonons were calculated, can hide a weak charge-density wave. For the sums over the Fermi surface, the phonons and their coupling were interpolated onto a much denser mesh.", "The resistivity that is given without an axis is the inverse of the conductivity's mean over directions, the mean free path is a mean too, and the plasma energy a root mean square.", "In our tests on 20 superconductors, λ in r²SCAN was typically 1.5 times the value inferred from experiment."], "caution": "Some of these results are doubtful; see the notes after them.", "values": {"resistivity_300K_microohm_cm": 68, "resistivity_by_axis_300K_microohm_cm": {"a": 100, "c": 41}, "resistivity_rise_300K_percent_per_K": 0.38, "resistivity_77K_microohm_cm": 12, "resistivity_of_8nm_wire_along_best_of_three_axes_300K_microohm_cm": 68, "current_weighted_mean_free_path_300K_nm": 11, "drude_lifetime_300K_fs": 27, "electronic_thermal_conductivity_by_wiedemann_franz_300K_W_per_m_K": 11, "plasma_energy_eV": 1.6, "plasma_energy_by_axis_eV": {"a": 1.3, "c": 2.2}, "root_mean_square_fermi_speed_1e6_m_per_s": 0.26, "states_of_both_spins_at_fermi_level_per_eV_per_atom": 0.24, "electron_phonon_coupling_lambda": 0.14, "transport_electron_phonon_coupling": 0.2, "phonon_energy_below_which_half_of_the_transport_coupling_lies_meV": 14, "phonon_energy_below_which_half_of_the_resistivity_at_77K_lies_meV": 9.6}, "structure": {"cell": {"a": 5.322, "c": 7.963}, "sites": [["Y", "3c", 0.5, 0, 0], ["Pt", "6i", 0.1525, 0.305, 0], ["B", "3d", 0.5, 0, 0.5]], "relaxed_in": "r²SCAN", "starting_structure": "a calculated one from the Materials Project"}, "ground_state": {"method": "r²SCAN", "program": "dft", "energy_above_hull_meV_per_atom": 0, "magnetic_order": "none"}, "notes_on_the_results": {"notes": ["The ground state is a semimetal, whose bands overlap by under 0.5 eV, so the values depend strongly on where the functional puts the bands' edges. Two such crystals that we compared with measurements got only about a third of their measured resistivities.", "The density of states is averaged over much less than 0.1 eV, and a mean over that range differs from it.", "In μΩ cm, the resistivity is 1207 times the transport coupling, λ_tr, over the square of the plasma energy in eV, times 0.91 for how fully 300 K excites the phonons, and times 0.82 for the rest: the current favours the states that scatter least, and the bands change within kT of the Fermi level. The rise with temperature and the value at 77 K are by Ziman's formula, which at 77 K lay 10 to 80% above the full Boltzmann equation in our tests.", "The wire is a square one along c, the best of three directions at right angles, whose walls scatter every electron diffusely. Wires in other directions may differ: in our two tests on cubic metals, they gave up to 7% more in NiAl, and about twice as much in ReO₃.", "The mean free path isn't scaled to the converged plasma energy, and its convergence with the mesh for the Fermi surface wasn't checked. With an eighth of the points on the mesh for the Fermi surface, the resistivity comes out 2% higher, and changes by up to 3% along single directions, and the wire's differs by 1%. The density of states on the mesh for the Fermi surface is 3% above the converged one, so λ is probably about as much too high. The figure that is given for the states at the Fermi level is the converged one, and not the mesh's. The phonons' own mesh wasn't refined. At q = (0.5, 0, 0) and q = (0.5, 0, 0.5) in the reciprocal axes of the cell that is given, where a distortion would double the primitive cell, the phonons are merely interpolated, so an instability there could be missed.", "The Fermi level lies on a narrow peak, where the density of states is 29% above its mean over about 0.2 eV either way. The smeared phonons don't feel that peak, and scattering would wash it out, so λ may be too high. Spin–orbit coupling is left out, which may matter with Pt."]}, "run_times": {"this_property": ["r²SCAN single point, 2 runs (12 atoms): 9 s (75 k-points) and 26 s (700 k-points) on 4 vCPUs (AMD EPYC).", "r²SCAN relaxation (12 atoms, 245 k-points, 2 steps): 8 s on 16 vCPUs (AMD EPYC).", "r²SCAN DFPT electron–phonon coupling with its ground state, Boltzmann resistivity and Eliashberg equations (12 atoms, 144 k-points, 18-point q-mesh, 3,888-point fine k- and q-mesh): 18 min on 60 vCPUs (Intel Xeon).", "Together these used 18 vCPU-hours."]}}